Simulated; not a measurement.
{"formula": "SrInI2Br", "space_group": "Cmcm", "property": "relaxed structure and formation energy", "method": {"name": "r²SCAN+rVV10", "program": "our DFT code", "known_error": "On layered crystals in our tests, it missed measured formation enthalpies by 0.08 eV per atom and volumes by 1.9% on average. Its competing phases and elements may have used any of our builds. Put on one zero, their energies agreed within 0.13 meV per atom in nine of ten, but about one magnetic run in fifty ended in another state."}, "notes": ["A learned potential took the relaxation's first steps, and DFT finished it. No distortion of lower symmetry was looked for, except any that an order of spins or orbitals brings, so the crystal may be unstable against one.", "The values with spin–orbit coupling rest on a further run, with no atom moved. All the others leave it out. In our tests on six compounds, our DFT code and VASP differed by 0.01 eV per atom on average in the coupling's effect on the formation energy.", "The hull is built from a list of measured and predicted phases of these elements, in the same method. Most of those were relaxed by a learned potential and then loosely by DFT, which in a few left the potential's cell as it was.", "Our list of phases has no other structure of this formula, so none was compared.", "The gap of a halide in r²SCAN+rVV10 is typically 25 to 35% too narrow, by our tests.", "With spin–orbit coupling a gap in r²SCAN+rVV10 is usually too narrow, so it needn't be nearer the real one than the gap without."], "structure": {"cell": {"a": 4.704, "b": 15.125, "c": 11.054}, "sites": [["Sr", "4a", 0, 0, 0], ["In", "4c", 0, 0.2716, 0.25], ["I", "8f", 0, 0.3565, 0.5583], ["Br", "4c", 0, 0.9189, 0.25]], "relaxed_in": "r²SCAN+rVV10", "before_relaxation": {"source": "a calculated one from the Alexandria database", "space_group": "Cmcm", "cell": {"a": 4.78, "b": 15.544, "c": 11.235}, "sites": [["Sr", "4a", 0, 0, 0], ["In", "4c", 0, 0.2757, 0.25], ["I", "8f", 0, 0.3591, 0.5555], ["Br", "4c", 0, 0.9204, 0.25]]}}, "values": {"formation_energy_eV_per_atom": -1.481, "energy_above_hull_meV_per_atom": 56, "cohesive_energy_eV_per_atom": 3.28, "band_gap_eV": 3.08, "gap_is_direct": false, "least_direct_gap_eV": 3.36, "density_g_per_cm3": 4.53, "volume_Å3_per_atom": 39.33, "magnetic_order": "none", "formation_energy_with_spin_orbit_eV_per_atom": -1.466, "band_gap_with_spin_orbit_eV": 2.97, "least_direct_gap_with_spin_orbit_eV": 3.27, "dimensions_of_bonding": 2, "is_polar": false, "nearest_neighbours_Å": {"Sr–Br": 3.02, "In–Br": 3.24, "Sr–I": 3.26}, "neighbours": {"Sr": "2 Br at 3.02 Å and 4 I at 3.26 Å [SrBr₂I₄ octahedron, angles 85 to 95°]", "In": "2 Br at 3.24 Å (93° apart) and 6 I (2 at 3.64 and 4 at 3.71 Å)", "I": "2 Sr at 3.26 Å (92° apart) and 3 In (1 at 3.64 and 2 at 3.71 Å)", "Br": "2 Sr at 3.02 Å and 2 In at 3.24 Å"}, "lowest_mixture_of_other_formulas": [{"formula": "SrIBr", "space_group": "Pnma", "share_of_atoms": 0.6, "formation_energy_eV_per_atom": -2.214, "structure_is_from": "our own calculations"}, {"formula": "InI", "space_group": "Cmcm", "share_of_atoms": 0.4, "formation_energy_eV_per_atom": -0.522, "structure_is_from": "the Materials Project"}], "energy_above_that_mixture_meV_per_atom": 56}, "notes_on_the_results": {"notes": ["Through its 4 I and 2 Br, Sr shares edges with 2 Sr and 6 In, and corners with 2 Sr (Sr–Br–Sr 132°) and 4 In. Through its 6 I and 2 Br, In shares faces with 2 In, edges with 6 Sr and 4 In, and corners with 4 Sr.", "The strongest bonds, judged by their lengths, form layers, and the shortest contact between those is In–I at 3.71 Å.", "The formation energy is relative to fcc Sr (ferromagnetic in r²SCAN+rVV10, unlike the real metal; the moments lower that metal by about 8 meV per Sr atom), fcc In, solid I₂ and solid Br₂.", "No moments survive from a start with parallel spins.", "The band gap is indirect, from Γ to the zone-boundary point k = (0, 1, 0). The least direct gap lies at a point near k = (0, 0.5, 0). Here k is in the reciprocal axes of the conventional cell."]}, "run_times": {"relaxation_and_ground_state": ["The learned potential PET-MAD, first guess at the structure, which DFT may not use (10 atoms): 15 s on 4 vCPUs (AMD EPYC).", "Our DFT code, r²SCAN+rVV10 single point, 2 runs (10 atoms, 24 k-points): 10 s and 20 s (spin-polarised) on 4 vCPUs (Intel Xeon).", "Our DFT code, r²SCAN+rVV10 relaxation (10 atoms, 24 k-points, 6 steps): 27 s on 4 vCPUs (Intel Xeon).", "Our DFT code, r²SCAN+rVV10 relaxation (10 atoms, 120 k-points, 2 steps): 12 s on 16 vCPUs (Intel Xeon).", "Our DFT code, r²SCAN+rVV10 single point with band energies (10 atoms, 24 k-points, bands at 49 k-points): 11 s on 16 vCPUs (Intel Xeon).", "Our DFT code, r²SCAN+rVV10 single point with band energies (10 atoms, 24 k-points, bands at 15 k-points): 15 s on 4 vCPUs (Intel Xeon).", "Our DFT code, r²SCAN+rVV10+SOC single point with band energies, 2 runs (10 atoms, 24 k-points): 17 s (bands at 10 k-points) and 19 s (with a search for the band edges over many further k-points) on 16 vCPUs (Intel Xeon).", "Together these used 22 vCPU-minutes."]}}